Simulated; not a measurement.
{"formula": "CrTiS3", "space_group": "R-3", "property": "band gap", "method": {"name": "HSE06, without phonons or spin–orbit coupling", "program": "our DFT code", "known_error": "In our tests on 44 magnetic insulators of 3d metals, HSE06 missed the measured gap, mostly an edge of absorption, by 0.7 eV on average, and was usually too wide."}, "notes": ["The least direct gap is taken within one spin.", "HSE06's band edges were sought on its k-mesh, at points where the ground state's bands lie at or near their edges, and where its own levels pointed to a narrower gap. So a place that symmetry doesn't fix is usually taken from those bands, and is only rough.", "HSE06 can open a false gap in a magnetic chalcogenide, pnictide or intermetallic compound of V, Cr, Fe, Co or Ni that is really a metal, or make a real gap far too wide: in one of our tests three times the measured one.", "Coordinates of k are in the reciprocal axes of the conventional cell.", "The remaining notes are on the crystal's structure and ground state.", "Without a U, r²SCAN can turn an insulating sulfide or selenide with moments into a metal, as r²SCAN did GaV₄S₈ in our tests, though most such metals had no gap in HSE06 either.", "r²SCAN can give a metal moments that are too large, or that the real one lacks, and can choose the wrong order."], "caution": "Some of these results are doubtful; see the notes after them.", "structure": {"cell": {"a": 6.037, "c": 16.821}, "sites": [["Cr", "6c", 0, 0, 0.1583], ["Ti", "6c", 0, 0, 0.3417], ["S", "18f", 0.0042, 0.3197, 0.7513]], "relaxed_in": "r²SCAN", "starting_structure": "a calculated one from the Alexandria database"}, "values": {"band_gap_eV": 0.66, "gap_type": "indirect", "valence_top_at": "zone-boundary point k = (0.5, 0, 0.5)", "conduction_bottom_at": "near k = (0.01, 0.49, 1.02)", "least_direct_gap_eV": 1.06, "least_direct_gap_at": "near k = (0.01, 0.49, 1.02)"}, "ground_state": {"method": "r²SCAN", "program": "our DFT code", "energy_above_hull_meV_per_atom": 36, "band_gap_eV": 0.0, "magnetic_order": "ferromagnetic"}, "repeats": [{"of": "relaxation and ground state", "report": ["VASP relaxed CrTiS₃ again in r²SCAN, from our DFT code's structure but with its own starting spins, with VASP's own PAW files and energies of the elements. Our DFT code's values are in brackets.", "It has space group R-3, with a = 6.039 Å (6.037 Å), c = 16.832 Å (16.821 Å), and no atom shifted by more than 0.004 Å within the cell.", "Formation energy: −1.315 eV per atom (−1.307).", "Volume: 17.72 Å³ per atom (17.70).", "Gap in r²SCAN: 0.00 eV (0.00).", "Net moment: 4.00 μB per formula unit (4.00).", "Largest site moment: 2.90 μB (2.91).", "Magnetism: ferromagnetic, with a net moment of 4.00 μB per formula unit (μ₀M = 0.526 T). The moments within atomic spheres, whose radii are about 0.4 of each atom's shortest bond and so grow with it, are Cr 2.90, Ti 0.68, S −0.06 μB.", "This is the lowest state found from 19 collinear starts. On the structure relaxed from parallel spins, rougher runs with fewer k-points give the states these energies in meV per Cr or Ti atom, by the share of pairs that are opposed: parallel, 0; all of Cr–Ti at 3.09 Å, all of Cr–Cr at 3.50 Å, none of Cr–Ti at 4.30 Å and half at 4.48 Å, +27; none of Cr–Ti at 3.09 Å, 1/3 of Cr–Cr at 3.50 Å, 1/3 of Cr–Ti at 4.30 Å and 1/3 at 4.48 Å, +31. With each relaxed and with the full k-points, the best other state lies 22 meV per Cr or Ti atom higher. The list leaves out further states, from +41 up.", "The Ti ions lie on a symmetry axis with their d level partly filled, and no run started from a Jahn–Teller distortion that alternates from ion to ion. So r²SCAN could have missed a gap that needs such a distortion, or an order of the orbitals or charges.", "The gap in HSE06 hasn't been repeated, since VASP can't start from the orbitals that the ground state's state needed."], "run_times": {"this_calculation": ["The learned potential PET-OMat, finite-difference Hessian to precondition DFT's relaxation, 2 runs: 11 s (20 atoms) and 13 s (10 atoms) on 4 vCPUs."]}}], "notes_on_the_results": {"notes": ["Both edges belong to the majority spin.", "HSE06's state is the lower of two that were found with the d or f orbitals filled differently, by 25 meV per atom.", "The structure was relaxed as a metal's, since r²SCAN leaves it no gap.", "The remaining notes are on the crystal's structure and ground state.", "The Ti ions lie on a symmetry axis and, by a rough count from the net moment, may have their d level partly filled, and no run started from a Jahn–Teller distortion that alternates from ion to ion. So r²SCAN could have missed a gap that needs such a distortion, or an order of the orbitals or charges."]}, "run_times": {"this_property": ["Our DFT code, HSE06 single point with band energies, 3 runs (10 atoms, 98 k-points, spin-polarised): from 47 s to 2.4 min (both of those: bands at 10 k-points) on 16 vCPUs (AMD EPYC), summing to 5.0 min.", "Our DFT code, PBEsol+U single point (10 atoms, 16 k-points, spin-polarised): 5 s on 4 vCPUs (AMD EPYC).", "Our DFT code, PBEsol+U search for the lowest filling of the orbitals (10 atoms, 16 k-points, spin-polarised, light settings): 2.8 min on 4 vCPUs (AMD EPYC).", "Our DFT code, PBEsol+U single point, 5 runs (10 atoms, 16 k-points, spin-polarised): 10 to 14 s each on 4 vCPUs (AMD EPYC), summing to 61 s.", "Together these used 95 vCPU-minutes."]}}